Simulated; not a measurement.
{"formula": "Nb2Ni2Pt", "space_group": "P4/mbm", "property": "plasma frequency and Fermi velocity", "method": {"name": "r²SCAN", "program": "The DFT code and BoltzTraP2 26.3.1", "known_error": "In our tests on 28 metals, its plasma frequencies missed the measured ones by 13% in the median and were mostly too high, most of all in the magnets Fe and FeSn, at 1.7 and 2.6 times the measured."}, "notes": ["BoltzTraP2 interpolated the bands from 360 irreducible k-points. The sums over the Fermi surface are at 300 K, without spin–orbit coupling. The plasma frequency is Drude's, unscreened. All electrons are taken to have one mean free path λ, which isn't calculated. Correlations that make electrons heavier are left out."], "structure": {"cell": {"a": 6.623, "c": 3.274}, "sites": [["Nb", "4g", 0.175, 0.675, 0], ["Ni", "4h", 0.3734, 0.8734, 0.5], ["Pt", "2b", 0, 0, 0.5]], "relaxed_in": "r²SCAN", "starting_structure": "a calculated one from the Alexandria database"}, "values": {"plasma_frequency_eV": 3.83, "rms_fermi_velocity_1e5_m_per_s": 3.42, "resistivity_times_mean_free_path_1e-16_ohm_m2": 12.1, "lowest_plasma_frequency_eV": 3.07, "highest_plasma_frequency_eV": 5.01, "resistivity_times_mean_free_path_along_best_axis_1e-16_ohm_m2": 6.84, "resistivity_times_mean_free_path_along_worst_axis_1e-16_ohm_m2": 19.8}, "ground_state": {"method": "r²SCAN", "program": "dft", "energy_above_hull_meV_per_atom": 46, "magnetic_order": "none"}, "notes_on_the_results": {"notes": ["The plasma frequency is 3.07 eV in the ab plane and 5.01 along c, with a root mean square of 3.83. On their own k-mesh, these sums have 0.69 states per eV and atom at the Fermi level.", "The resistivity times λ is 19.8 × 10⁻¹⁶ Ω m² in the ab plane and 6.84 along c, with a harmonic mean of 12.1."]}, "run_times": {"this_property": ["r²SCAN single point with band energies (10 atoms, 300 k-points, bands at 64 k-points): 22 s on 4 vCPUs (Intel Xeon).", "r²SCAN single point with band energies, 4 runs (10 atoms, 300 k-points): from 5 s (bands at 150 k-points) to 17 s (bands at 360 k-points) on 16 vCPUs, summing to 47 s.", "BoltzTraP2, band interpolation and Boltzmann transport, 3 runs (10 atoms, 8 bands): from 3 s (64 irreducible k-points) to 4 s (360 irreducible k-points) on 4 vCPUs (AMD EPYC), summing to 10 s.", "Together these used 15 vCPU-minutes."]}}